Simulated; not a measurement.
{"formula": "Cs5P5Se12", "space_group": "P-4", "property": "relaxed structure and ground state", "method": {"name": "r²SCAN+D3", "program": "dft", "in_general": "The crystal is relaxed with density functional theory in a plane-wave PAW code, using r²SCAN+D3, with spin. That is r²SCAN, a meta-GGA functional, with the D3(BJ) correction for dispersion forces. DFT starts from a learned potential's guess (PET-MAD or PET-OMat) where that lies near the starting structure, and from the starting structure too where the guess goes far. A few collinear magnetic orders are tried wherever a moment survives, and the relaxation keeps the starting symmetry unless such an order lowers it. All this is at 0 K, for perfectly ordered crystals, without zero-point energy, spin–orbit coupling or a Hubbard U. D3 adds an attraction between pairs of atoms, whose strength goes by their elements and their numbers of neighbours. It is used with Becke–Johnson damping and without its three-body term. D4 has one, but its pair terms differ too, since they depend on charges and have other fitted numbers. In the binding between layers, chains or molecules, that difference outweighed the triples in about half of 38 crystals that we compared. For some elements the pairs' strength can change abruptly with the number of neighbours, which put steps of up to 75 meV per atom in the energies of their measured crystals as we scaled the cells. Such steps turned up with Cr, Mn, Fe, Co, Ni, Ge, Mo, Tc, Ru, Pd, In, Sn, W, Re, Tl and Pb, though seldom with some of them."}, "structure": {"cell": {"a": 13.92, "c": 7.542}, "sites": [["Cs", "2e", 0, 0, 0.2478], ["Cs", "4h", 0.0336, 0.3237, 0.2544], ["Cs", "4h", 0.3138, 0.3457, 0.7286], ["P", "2g", 0, 0.5, 0.7551], ["P", "4h", 0.1131, 0.744, 0.7469], ["P", "4h", 0.2011, 0.6064, 0.7325], ["Se", "4h", 0.0348, 0.3143, 0.7485], ["Se", "4h", 0.1291, 0.5207, 0.9559], ["Se", "4h", 0.1483, 0.8228, 0.5081], ["Se", "4h", 0.1506, 0.8154, 0.9918], ["Se", "4h", 0.1635, 0.5341, 0.4884], ["Se", "4h", 0.3496, 0.6282, 0.7842]], "relaxed_in": "r²SCAN+D3", "starting_structure": "a measured one from the Crystallography Open Database", "before_relaxation": {"space_group": "P-4", "cell": {"a": 13.968, "c": 7.546}, "sites": [["Cs", "2e", 0, 0, 0.2477], ["Cs", "4h", 0.0355, 0.324, 0.2544], ["Cs", "4h", 0.3124, 0.3453, 0.7288], ["P", "2g", 0, 0.5, 0.754], ["P", "4h", 0.1125, 0.7436, 0.7463], ["P", "4h", 0.1994, 0.6076, 0.7322], ["Se", "4h", 0.0355, 0.3129, 0.7479], ["Se", "4h", 0.1275, 0.5222, 0.9526], ["Se", "4h", 0.1473, 0.822, 0.5089], ["Se", "4h", 0.1492, 0.8144, 0.991], ["Se", "4h", 0.1651, 0.5356, 0.4867], ["Se", "4h", 0.3466, 0.6302, 0.7868]]}}, "values": {"volume_Å3_per_atom": 33.21, "density_g_per_cm3": 4.02, "formation_energy_eV_per_atom": -0.744, "band_gap_eV": 1.75, "least_direct_gap_eV": 1.91, "magnetic_order": "none"}, "measured": ["Measured at 292 K: a = 13.968 Å and c = 7.546 Å (Chung et al., Chemical Communications, 2007; COD 7102351). The relaxed volume is 0.7% smaller. In the measured cell, the relaxed fractional coordinates put every atom within 0.06 Å of its measured place."], "notes_on_the_results": {"notes": ["Relaxed Cs₅P₅Se₁₂: space group P-4, 44 atoms in the primitive cell, 33.21 Å³ per atom, 4.02 g/cm³", "Neighbours: Cs1 has 8 Se at 3.71 to 3.84 Å, 2 Cs at 3.74 and 3.80 Å and 2 P at 3.90 Å [2 more Se at 4.40 Å]. Cs2 has 10 Se at 3.63 to 3.87 Å. Cs3 has 10 Se (9 at 3.69 to 3.99 and 1 at 4.48 Å) [1 more Se at 4.72 Å]. P1 has 4 Se (2 at 2.37 and 2 at 2.63 Å). P2 has 3 Se (2 at 2.16 and 1 at 2.21 Å), 1 P at 2.28 Å and 1 Cs at 3.90 Å. P3 has 3 Se (1 at 2.13, 1 at 2.16 and 1 at 2.29 Å) and 1 P at 2.28 Å. Se1 has 2 P at 2.21 and 2.63 Å (101° apart) and 3 Cs (1 at 3.73, 1 at 3.82 and 1 at 3.91 Å). Se2 has 2 P at 2.29 and 2.37 Å (86° apart) and 4 Cs (3 at 3.79 to 3.93 and 1 at 4.48 Å). Se3 and Se4 have 1 P at 2.16 Å and 5 Cs at 3.63 to 3.88 Å. Se5 has 1 P at 2.16 Å and 4 Cs at 3.69 to 3.87 Å. Se6 has 1 P at 2.13 Å and 3 Cs (1 at 3.76, 1 at 3.95 and 1 at 3.99 Å).", "Formation energy: −0.744 eV per atom, from bcc Cs (space group Im-3m), black P (space group Cmce; measured enthalpies usually start from red P or else from white P, which lies higher) and trigonal Se (space group P3_121).", "Magnetism: no moments survive from a start with parallel spins.", "Band gap (r²SCAN+D3): 1.75 eV, indirect, from Γ to M. The least direct gap is 1.91 eV, at Γ."]}, "run_times": {"this_calculation": ["The learned potential PET-MAD, first guess at the structure, which DFT may not use (44 atoms): 14 s on 4 vCPUs (AMD EPYC).", "r²SCAN+D3 single point, 2 runs (44 atoms): 27 s (45 k-points) and 1.7 min (8 k-points, spin-polarised) on 16 vCPUs.", "r²SCAN+D3 relaxation (44 atoms, 8 k-points, 7 steps): 2.2 min on 16 vCPUs (Intel Xeon).", "r²SCAN+D3 single point with band energies, 2 runs (44 atoms, 8 k-points): 24 s (bands at 10 k-points) and 4.1 min (bands at 45 k-points) on 16 vCPUs.", "s-dftd3, D3 dispersion energies at several volumes (44 atoms): 1 s on 4 vCPUs (AMD EPYC).", "Together these used 2.4 vCPU-hours."]}}